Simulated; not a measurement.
{"formula": "C11H10AuCl4N", "space_group": "P-1", "property": "effective masses", "method": {"name": "r²SCAN+rVV10 without spin–orbit coupling or phonons, as the bare bands' conductivity masses, averaged over each edge's carriers at 300 K", "program": "The DFT code and BoltzTraP2 26.3.1"}, "notes": ["A carrier's mass is the harmonic mean over directions.", "The distance to the next band is the least at one k-point, among the states within 0.1 eV of the edge.", "A density-of-states mass gives the effective density of states at 300 K, and can lie under the conductivity mass where a band isn't parabolic.", "Spin–orbit coupling on its heavy atoms can change the masses markedly.", "Values are capped at 50 mₑ. A heavier mass is only rough, and the interpolation's noise can make it far too light.", "Coordinates of k are in the reciprocal axes of the conventional cell."], "caution": "Some of these results are doubtful; see the notes after them.", "values": {"electron_mass_mₑ": 0.96, "electron_masses_by_direction_mₑ": {"along a": 0.33, "at 2° from the normal to the ac plane": 18, "at 6° from the normal to the ab plane": "over 50"}, "electron_density_of_states_mass_mₑ": 3.3, "effective_density_of_conduction_states_at_300_K_per_cm3": 1.5e+20, "conduction_bottom_at": "zone-boundary point k = (0, 0.5, 0)", "distance_to_the_next_conduction_band_eV": 0.2, "hole_mass_mₑ": 32, "hole_masses_by_direction_mₑ": {"at 12° from [01−1]": 16, "at 25° from the normal to the ac plane": 45, "at 11° from a": "over 50"}, "hole_density_of_states_mass_mₑ": 13, "effective_density_of_valence_states_at_300_K_per_cm3": 1.2e+21, "valence_top_at": "near k = (0, 0.33, −0.33)", "distance_to_the_next_valence_band_eV": 0.33}, "structure": {"cell": {"a": 7.745, "b": 8.363, "c": 10.688, "alpha": 91.29, "beta": 107.41, "gamma": 98.28}, "sites": [["N", "2i", 0.151, 0.2852, 0.1403], ["H", "2i", 0.0544, 0.3532, 0.5642], ["H", "2i", 0.0677, 0.1235, 0.4186], ["H", "2i", 0.1289, 0.7423, 0.9515], ["H", "2i", 0.1466, 0.4674, 0.8567], ["H", "2i", 0.1375, 0.6972, 0.2852], ["H", "2i", 0.157, 0.1752, 0.0997], ["H", "2i", 0.3382, 0.5155, 0.7066], ["H", "2i", 0.3479, 0.7672, 0.456], ["H", "2i", 0.3698, 0.0669, 0.409], ["H", "2i", 0.4271, 0.3086, 0.2341], ["Au", "2i", 0.3801, 0.0708, 0.8369], ["C", "2i", 0.0115, 0.6631, 0.8871], ["C", "2i", 0.0176, 0.5133, 0.8335], ["C", "2i", 0.1429, 0.5777, 0.247], ["C", "2i", 0.186, 0.326, 0.561], ["C", "2i", 0.193, 0.1969, 0.4792], ["C", "2i", 0.3083, 0.3684, 0.2192], ["C", "2i", 0.3109, 0.5199, 0.2766], ["C", "2i", 0.3465, 0.4189, 0.6404], ["C", "2i", 0.3622, 0.1645, 0.4746], ["C", "2i", 0.4774, 0.7415, 0.4478], ["C", "2i", 0.4823, 0.6143, 0.3623], ["Cl", "2i", 0.0837, 0.0859, 0.8314], ["Cl", "2i", 0.2816, 0.8369, 0.7012], ["Cl", "2i", 0.3225, 0.943, 0.1549], ["Cl", "2i", 0.4804, 0.3077, 0.9687]], "relaxed_in": "r²SCAN+rVV10", "starting_structure": "a measured one from the Crystallography Open Database"}, "ground_state": {"method": "r²SCAN+rVV10", "program": "dft", "energy_above_hull_meV_per_atom": 164, "magnetic_order": "none"}, "notes_on_the_results": {"notes": ["Electrons, whose edge lies at the zone-boundary point k = (0, 0.5, 0): 0.33 mₑ along a, 18.4 at 2° from the normal to the ac plane and 270 at 6° from the normal to the ab plane, with a harmonic mean of 0.96. Their density-of-states mass, with all bands and valleys, is 3.29 mₑ. At the edge's own wavevector, the next band lies 0.22 eV higher. Among the states within 0.1 eV of the edge, that vertical distance falls to about 0.20 eV.", "Holes, whose edge lies at a point near k = (0, 0.33, −0.33): 15.5 mₑ at 12° from [01−1], 45.3 at 25° from the normal to the ac plane and 120 at 11° from a, with a harmonic mean of 31.6. Their density-of-states mass, with all bands and valleys, is 13.4 mₑ. At the edge's own wavevector, the next band lies 0.44 eV lower. Among the states within 0.1 eV of the edge, that vertical distance falls to about 0.33 eV.", "The gap of these bands, 1.07 eV, is well under HSE06's with spin–orbit coupling, 1.83, so their edges may be other states than the real ones, or have other shapes.", "The remaining notes are on the crystal's structure and ground state.", "Its volume ends 6% smaller than in the measured structure from which it began. The calculation leaves out thermal and zero-point expansion.", "In our tests on crystals of molecules, so narrow a gap in r²SCAN+rVV10 was typically 25 to 40% narrower than HSE06's."], "on_the_method": {"known_error": "We have no test on crystals of molecules or on bands as narrow as its holes', whose masses depend strongly on the functional, and whose real carriers often hop as small polarons."}}, "run_times": {"this_property": ["r²SCAN+rVV10 single point with band energies, 7 runs (54 atoms, 18 k-points): from 9 s (bands at 1 k-point) to 95 s (bands at 320 k-points) on 16 vCPUs (Intel Xeon), summing to 5.8 min.", "BoltzTraP2, band interpolation and Boltzmann transport (54 atoms, 5 bands, 605 irreducible k-points): 26 s on 4 vCPUs (AMD EPYC).", "Together these used 95 vCPU-minutes."]}}